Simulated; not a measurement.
{"formula": "Sr4SbAsI2", "space_group": "P2/m", "property": "band gap", "method": {"name": "HSE06, without phonons or spin–orbit coupling, but for the values that name the coupling", "program": "dft", "known_error": "In our tests on 150 semiconductors to which it gave 1 to 4 eV, HSE06 missed the measured gap by 0.3 eV on average, and was up to about 1 eV too narrow in ionic ones."}, "notes": ["The change that spin–orbit coupling makes to the gap is from HSE06 made self-consistent with it.", "In our tests on 16 gaps under 4 eV, HSE06 with the coupling was 0.2 eV narrower than measured on average, and it can be 1 eV narrower in an ionic crystal."], "values": {"band_gap_eV": 1.71, "gap_type": "direct", "valence_top_at": "Γ", "conduction_bottom_at": "Γ", "least_direct_gap_eV": 1.71, "band_gap_with_spin_orbit_eV": 1.61, "least_direct_gap_with_spin_orbit_eV": 1.61}, "structure": {"cell": {"a": 8.167, "b": 4.705, "c": 8.244, "beta": 109.28}, "sites": [["Sr", "2m", 0.2744, 0, 0.796], ["Sr", "2n", 0.2466, 0.5, 0.208], ["Sb", "1a", 0, 0, 0], ["As", "1e", 0.5, 0.5, 0], ["I", "1f", 0, 0.5, 0.5], ["I", "1g", 0.5, 0, 0.5]], "relaxed_in": "r²SCAN+rVV10", "starting_structure": "a calculated one from the Alexandria database"}, "ground_state": {"method": "r²SCAN+rVV10", "program": "dft", "energy_above_hull_meV_per_atom": 13, "band_gap_eV": 1.37, "band_gap_with_spin_orbit_eV": 1.29, "magnetic_order": "none"}, "run_times": {"this_property": ["HSE06 single point with band energies (8 atoms, 54 k-points, bands at 6 k-points): 12 s on 16 vCPUs (AMD EPYC).", "HSE06 single point (8 atoms, 12 k-points): 9 s on 16 vCPUs (Intel Xeon).", "HSE06+SOC single point (8 atoms, 12 k-points): 62 s on 16 vCPUs (Intel Xeon).", "Together these used 22 vCPU-minutes."]}}